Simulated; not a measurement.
{"formula": "Rb3SnCl6", "space_group": "P2_1/c", "property": "relaxed structure and formation energy", "method": {"name": "r²SCAN+rVV10", "program": "dft"}, "notes": ["A learned potential took the relaxation's first steps, and DFT finished it. No distortion of lower symmetry was looked for, except any that an order of spins or orbitals brings, so the crystal may be unstable against one.", "The values with spin–orbit coupling rest on a further run, with no atom moved and the spins started along c. All the others leave it out.", "The hull is built from a list of measured and predicted phases of these elements, in the same method. Most of those were relaxed by a learned potential and then loosely by DFT, which in a few left the potential's cell as it was.", "A label such as Rb1 counts that element's sites, in the structure's order.", "The formation energy is relative to bcc Rb, grey Sn and Cl₂ molecules.", "Our list of phases has no other structure of this formula, so none was compared.", "Its gap is called direct or indirect in the zone of the magnetic cell, which is twice as large as the crystal's primitive cell and folds its bands.", "r²SCAN+rVV10 can choose the wrong magnetic order, or give one to a crystal that really has none."], "caution": "Some of these results are doubtful; see the notes after them.", "values": {"formation_energy_eV_per_atom": -1.851, "energy_above_hull_meV_per_atom": 88, "cohesive_energy_eV_per_atom": 3.23, "band_gap_eV": 0.48, "gap_is_direct": true, "least_direct_gap_eV": 0.48, "density_g_per_cm3": 2.98, "volume_Å3_per_atom": 32.72, "magnetic_order": "antiferromagnetic", "kind_of_order_is_decided_in_this_method": true, "net_moment_μB_per_formula_unit": 0.0, "formation_energy_with_spin_orbit_eV_per_atom": -1.849, "band_gap_with_spin_orbit_eV": 0.48, "dimensions_of_bonding": 3, "is_polar": false, "nearest_neighbours_Å": {"Sn–Cl": 2.61, "Rb–Cl": 3.15}, "neighbours": {"Rb1": "6 Cl (2 at 3.15, 2 at 3.17 and 2 at 3.22 Å) [RbCl₆ octahedron, angles 84 to 96°]", "Rb2": "8 Cl at 3.24 to 3.93 Å [1 more Cl at 4.52 Å]", "Sn": "6 Cl (2 at 2.61, 2 at 2.62 and 2 at 2.64 Å) [SnCl₆ octahedron]", "Cl1": "1 Sn at 2.62 Å and 4 Rb at 3.17 to 3.72 Å", "Cl2": "1 Sn at 2.64 Å and 4 Rb (3 at 3.22 to 3.45 and 1 at 3.93 Å)", "Cl3": "1 Sn at 2.61 Å and 3 Rb (1 at 3.15, 1 at 3.24 and 1 at 3.25 Å)"}, "lowest_mixture_of_other_formulas": [{"formula": "Rb3SnCl5", "space_group": "Pnma", "share_of_atoms": 0.45, "formation_energy_eV_per_atom": -1.968, "structure_is_by_analogy": true}, {"formula": "Rb2SnCl6", "space_group": "Fm-3m", "share_of_atoms": 0.45, "formation_energy_eV_per_atom": -1.834, "structure_is_from": "the Materials Project"}, {"formula": "RbCl", "space_group": "Pm-3m", "share_of_atoms": 0.1, "formation_energy_eV_per_atom": -2.282, "structure_is_from": "the Materials Project"}], "energy_above_that_mixture_meV_per_atom": 88}, "structure": {"cell": {"a": 7.432, "b": 8.155, "c": 12.942, "beta": 123.47}, "sites": [["Rb", "2a", 0, 0, 0], ["Rb", "4e", 0.2153, 0.083, 0.7487], ["Sn", "2d", 0.5, 0, 0.5], ["Cl", "4e", 0.1596, 0.1663, 0.45], ["Cl", "4e", 0.277, 0.725, 0.4328], ["Cl", "4e", 0.3966, 0.047, 0.2744]], "relaxed_in": "r²SCAN+rVV10", "before_relaxation": {"source": "a calculated one from the Alexandria database", "space_group": "P2_1/c", "cell": {"a": 7.776, "b": 8.22, "c": 13.578, "beta": 124.85}, "sites": [["Rb", "2a", 0, 0, 0], ["Rb", "4e", 0.2229, 0.0701, 0.748], ["Sn", "2d", 0.5, 0, 0.5], ["Cl", "4e", 0.1715, 0.1762, 0.4466], ["Cl", "4e", 0.2651, 0.7313, 0.4308], ["Cl", "4e", 0.396, 0.0476, 0.2788]]}}, "notes_on_the_results": {"notes": ["The RbCl in the mixture lies 5 meV per atom below its usual form, which is in space group Fm-3m (COD 9009736).", "In r²SCAN+rVV10, a gap as narrow as this crystal's is often half the real one, or less.", "By the formula's charges, its Sn has a partly filled s shell, so in the real crystal those ions may split into two valences, and have no moments. In our tests the lowest forms of BaBiO₃, SrBiO₃ and BiO₂ had two Bi sites and no moments."], "on_the_method": {"known_error": "On compounds with a large volume per atom in our tests, it missed measured formation enthalpies by 0.06 eV per atom and volumes by 1.7% on average. Its competing phases and elements may have used any of our builds. Put on one zero, their energies agreed within 0.13 meV per atom in nine of ten, but about one magnetic run in fifty ended in another state."}}, "run_times": {"relaxation_and_ground_state": ["The learned potential PET-MAD, first guess at the structure, which DFT may not use (20 atoms): 13 s on 4 vCPUs (AMD EPYC).", "r²SCAN+rVV10 single point, 13 runs (spin-polarised): from 10 s (20 atoms, 24 k-points, light settings) to 82 s (40 atoms, 12 k-points, light settings) on 16 vCPUs (Intel Xeon), summing to 6.4 min.", "r²SCAN+rVV10 single point (20 atoms, 24 k-points, light settings): 25 s on 4 vCPUs (Intel Xeon).", "r²SCAN+rVV10 relaxation (20 atoms, 36 k-points, spin-polarised, 5 steps): 40 s on 16 vCPUs (Intel Xeon).", "r²SCAN+rVV10 single point with band energies, 3 runs (40 atoms, spin-polarised): from 69 s (12 k-points, bands at 12 k-points) to 5.3 min (32 k-points, bands at 117 k-points) on 16 vCPUs (Intel Xeon), summing to 8.5 min.", "r²SCAN+rVV10+SOC single point with band energies (40 atoms, 12 k-points, bands at 12 k-points): 2.6 min on 16 vCPUs (Intel Xeon).", "Together these used 4.9 vCPU-hours."]}}